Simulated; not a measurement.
{"material": "amorphous Ge₃₅Sb₃₄Se₃₁", "family": "selector and phase-change alloys", "design": {"base": "Sb", "second": "Se", "second_percent": 31, "third": "Ge", "third_percent": 35, "fourth": null, "fourth_percent": 0}, "nominal_atomic_percent": {"Ge": 35.0, "Sb": 34.0, "Se": 31.0}, "method": "One cell of this glass, which learned potentials quenched from the melt and DFT then relaxed. One cell's values scatter about the glass's. The melts were cooled under a load, which was chosen to bring six trial glasses near their measured densities. So fast a quench leaves more disorder than a real glass has, and the composition may really crystallise or unmix. VASP then calculated the cells in r²SCAN+rVV10 at one k-point, without spin. A cell counts as relaxed if no force is over 0.15 eV/Å. A learned potential proposes how the ions follow a strain or a field, and directions in which it slides are pinned. That can leave one cell's modulus a fifth too high. The moduli are Voigt's averages, an upper bound. Neighbours are counted within 0.4 Å of the sum of their covalent radii but not across four-membered rings, and their means are over the atoms. The mean bond length averages each kind of bond's median. The formation energy is from the elements' crystals and molecules, whose runs had their own cutoff and k-meshes, with no correction. The electrons' responses are plain r²SCAN's. The spectrum is of independent electrons on a finer mesh, with the empty bands raised by HSE06's shift. Tauc's line is fitted where α is 100,000 to 400,000 per cm. The index is at 1550 nm, from that spectrum alone. The index leaves out the defects' absorption, below the Tauc gap or under 0.25 eV in r²SCAN. A nearly gapless cell's index can be a fifth from the others'.", "check_against_measurements": {"summary": "Against measurements on chalcogenide films and glasses, this method's mean error, and its root-mean-square error in a change, were: density 3% low and 4% (32 cases, and 1 with no value); Young's modulus 14% low and 20% (32 cases); index 7% high and 11% (18 cases); dielectric constant κ 4% high and 24% (8 cases, and 2 with no value); Tauc gap 22% low and 29% (27 cases). Over amorphous materials of all sorts, they were 1% high and 2% for 50 bond lengths, and 1% high and 13% for 53 coordination numbers. Between like materials the Tauc gap did no better than predicting no change. There were too few cases to judge dielectric constant κ. No formation energy or thermal conductivity was compared.", "properties": {"density": {"bar": "met", "least_change_taken_as_resolved": "10%"}, "Young's modulus": {"bar": "missed, with an error in a change of 20%, against a bar of 13% and 44% for predicting no change", "least_change_taken_as_resolved": "22%"}, "refractive index": {"bar": "missed, with an error in a change of 11%, against a bar of 3.5% and 22% for predicting no change", "least_change_taken_as_resolved": "13%"}, "mean bond length": {"bar": "missed, with an error in a change of 2.7% among films, against a bar of 2% and 22% for predicting no change", "least_change_taken_as_resolved": "4%"}, "mean coordination number": {"bar": "missed, with an error in a change of 13% (15% among films), against a bar of 10% and 69% for predicting no change", "least_change_taken_as_resolved": "17%"}}, "failed": {"Tauc gap, between like materials": "an error in a change of 29%, against a bar of 9% and 24% for predicting no change"}}, "atoms_in_the_cell": {"Ge": 35, "Sb": 34, "Se": 31}, "density_g_per_cm3": 5.405, "youngs_modulus_gpa": 36.717, "mean_coordination": 3.1, "mean_bond_length_angstrom": 2.614, "formation_energy_ev_per_atom": -0.013, "refractive_index": 4.672, "tauc_gap_ev": 0.406, "bulk_modulus_gpa": 24.296, "shear_modulus_gpa": 14.709, "hse06_gap_between_levels_at_gamma_ev": 0.686, "failures": ["It gave no response to a field. Its Born charges missed their sum rule by over 0.1 e an atom, as a stalled run's can, and it is left out."], "structure_from_the_learned_potential": {"cubic_cell_side_angstrom": 14.093, "positions_angstrom": {"Ge": [[12.498, 5.951, 11.812], [13.325, 13.315, 8.441], [10.978, 8.096, 4.923], [10.568, 0.511, 13.585], [0.135, 8.425, 8.255], [9.557, 5.287, 7.204], [3.5, 8.862, 10.612], [0.166, 0.769, 4.326], [6.863, 13.165, 13.08], [5.204, 1.245, 2.639], [8.581, 4.202, 10.508], [7.293, 2.647, 13.993], [3.243, 7.542, 3.257], [11.031, 4.204, 10.744], [7.86, 13.905, 6.753], [4.993, 6.033, 4.058], [8.138, 1.793, 10.232], [10.383, 9.26, 1.827], [7.794, 4.786, 12.803], [13.371, 2.865, 0.595], [11.769, 4.056, 4.048], [7.893, 12.046, 0.993], [11.841, 1.181, 8.265], [9.552, 6.036, 0.036], [9.502, 0.446, 8.636], [2.054, 7.286, 0.336], [2.387, 13.151, 2.459], [3.932, 5.102, 7.958], [8.358, 0.925, 12.539], [11.378, 5.455, 1.736], [7.478, 5.481, 8.644], [12.161, 2.309, 6.092], [6.663, 3.018, 3.479], [12.292, 2.136, 10.444], [4.388, 7.402, 7.066]], "Sb": [[0.534, 3.367, 10.889], [0.585, 12.407, 6.348], [2.293, 8.314, 5.613], [0.1, 10.811, 14.01], [11.88, 7.759, 9.348], [8.735, 9.83, 11.773], [7.346, 7.817, 10.083], [10.957, 11.004, 6.975], [1.225, 5.534, 5.526], [6.717, 3.582, 6.141], [5.246, 11.584, 5.43], [4.629, 2.331, 0.302], [2.665, 11.915, 8.323], [4.279, 13.928, 13.057], [13.725, 11.085, 2.769], [13.412, 9.801, 6.036], [6.584, 13.093, 3.177], [6.136, 6.883, 12.5], [7.06, 9.525, 0.038], [2.29, 2.138, 8.94], [6.515, 11.496, 10.999], [0.815, 1.383, 13.086], [5.492, 1.067, 6.811], [12.619, 14.046, 11.994], [11.926, 11.376, 9.661], [11.192, 10.835, 13.881], [1.179, 5.849, 8.368], [3.811, 6.199, 10.988], [5.223, 9.294, 8.698], [1.196, 10.107, 10.05], [10.399, 12.954, 1.576], [5.765, 0.705, 9.656], [11.977, 5.079, 8.304], [6.597, 7.556, 5.533]], "Se": [[9.716, 10.204, 3.859], [11.033, 2.74, 0.203], [3.133, 0.863, 3.797], [3.964, 4.291, 5.393], [12.105, 7.762, 2.451], [12.782, 5.967, 5.248], [10.696, 7.45, 12.619], [1.326, 13.786, 9.778], [13.287, 5.256, 0.096], [2.587, 5.384, 13.105], [9.698, 12.663, 10.192], [8.476, 2.473, 2.025], [5.764, 9.501, 3.968], [9.219, 2.929, 6.762], [9.479, 5.954, 4.867], [2.103, 11.114, 3.658], [0.122, 13.5, 1.655], [8.45, 7.743, 1.477], [8.59, 0.037, 4.474], [3.983, 12.28, 0.99], [3.821, 8.623, 1.194], [11.908, 0.27, 4.803], [9.993, 8.671, 7.646], [5.964, 4.947, 2.222], [13.993, 3.036, 2.928], [4.214, 2.443, 10.759], [0.525, 2.377, 6.334], [0.379, 8.365, 13.151], [7.299, 11.59, 7.002], [1.406, 6.261, 2.363], [4.422, 10.356, 12.251]]}}, "structure_relaxed_by_dft": {"cubic_cell_side_angstrom": 14.102, "positions_angstrom": {"Ge": [[12.395, 5.952, 11.823], [13.356, 13.317, 8.513], [10.996, 8.06, 4.922], [10.541, 0.489, 13.619], [0.204, 8.36, 8.24], [9.537, 5.327, 7.202], [3.524, 8.929, 10.643], [0.188, 0.697, 4.341], [6.873, 13.167, 13.101], [5.196, 1.256, 2.673], [8.464, 4.201, 10.417], [7.272, 2.661, 14.004], [3.218, 7.582, 3.258], [10.934, 4.249, 10.662], [7.903, 13.861, 6.745], [5.005, 6.092, 4.061], [8.129, 1.752, 10.216], [10.355, 9.283, 1.831], [7.784, 4.782, 12.788], [13.348, 2.926, 0.598], [11.762, 3.843, 4.026], [7.899, 11.96, 0.977], [11.889, 1.179, 8.322], [9.517, 6.058, 0.021], [9.552, 0.434, 8.616], [1.968, 7.279, 0.301], [2.382, 13.131, 2.475], [4.155, 5.173, 7.954], [8.342, 0.92, 12.549], [11.263, 5.428, 1.806], [7.276, 5.464, 8.501], [12.277, 2.338, 6.174], [6.68, 3.051, 3.482], [12.216, 2.162, 10.515], [4.479, 7.479, 7.031]], "Sb": [[0.479, 3.368, 10.918], [0.578, 12.429, 6.371], [2.33, 8.338, 5.646], [0.1, 10.781, 13.999], [11.946, 7.784, 9.415], [8.655, 9.855, 11.774], [7.384, 7.761, 10.093], [11.059, 10.97, 7.121], [1.22, 5.491, 5.521], [6.819, 3.498, 6.16], [5.349, 11.611, 5.352], [4.629, 2.342, 0.312], [2.68, 11.951, 8.313], [4.297, 13.969, 13.053], [13.777, 10.919, 2.776], [13.458, 9.798, 6.048], [6.621, 13.118, 3.116], [6.093, 6.864, 12.499], [6.898, 9.464, 0.004], [2.243, 2.203, 8.885], [6.52, 11.59, 10.945], [0.786, 1.426, 13.132], [5.515, 1.01, 6.797], [12.621, 0.002, 12.06], [12.008, 11.388, 9.836], [11.189, 10.833, 13.867], [1.216, 5.752, 8.398], [3.777, 6.251, 10.995], [5.298, 9.302, 8.742], [1.22, 10.127, 10.015], [10.392, 12.933, 1.595], [5.682, 0.742, 9.681], [12.031, 5.099, 8.296], [6.672, 7.652, 5.465]], "Se": [[9.751, 10.278, 3.852], [11.029, 2.739, 0.152], [3.122, 0.866, 3.809], [4.068, 4.328, 5.463], [12.044, 7.745, 2.502], [12.788, 5.849, 5.205], [10.604, 7.489, 12.571], [1.406, 13.827, 9.806], [13.183, 5.322, 0.153], [2.558, 5.37, 13.122], [9.737, 12.702, 10.218], [8.5, 2.53, 2.018], [5.794, 9.54, 3.846], [9.355, 2.917, 6.673], [9.468, 6.006, 4.832], [2.152, 11.116, 3.731], [0.043, 13.397, 1.779], [8.414, 7.781, 1.461], [8.595, 0.074, 4.448], [3.977, 12.293, 0.978], [3.7, 8.666, 1.148], [11.972, 0.222, 4.903], [10.006, 8.678, 7.782], [5.931, 4.963, 2.214], [14.012, 2.991, 2.91], [4.222, 2.556, 10.825], [0.683, 2.335, 6.411], [0.342, 8.344, 13.025], [7.438, 11.508, 6.886], [1.359, 6.313, 2.373], [4.439, 10.496, 12.257]]}}, "run_times": ["melt and quench on a learned NEP in LAMMPS, and an anneal on PET-MAD-S 1.6, 6 runs (100 atoms): 986 to 1,136 s each on 4 vCPUs (AMD EPYC).", "r²SCAN+rVV10 relaxation in VASP, 6 runs (100 atoms): 330 to 997 s each on 16 vCPUs (AMD EPYC, Intel Xeon).", "r²SCAN response to a field in VASP, 4 runs (100 atoms): 2,647 to 3,670 s each on 16 vCPUs (AMD EPYC).", "r²SCAN+rVV10 elastic constants in VASP, 6 runs (100 atoms): 804 to 1,261 s each on 16 vCPUs (AMD EPYC, Intel Xeon).", "HSE06 levels in VASP, 4 runs (100 atoms): 147 to 191 s each on 16 vCPUs (AMD EPYC, Intel Xeon).", "r²SCAN optical spectrum in VASP, 4 runs (100 atoms): 525 to 797 s each on 16 vCPUs (AMD EPYC, Intel Xeon).", "r²SCAN+rVV10 force constants in VASP, 2 runs (100 atoms): 482 to 731 s each on 16 vCPUs (AMD EPYC)."]}